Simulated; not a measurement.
{"formula": "Sr3Fe3SbSi2O14", "space_group": "P321", "property": "phonon spectrum", "method": {"name": "harmonic phonons by finite displacements in r²SCAN+U", "program": "The DFT code for the forces and phonopy 4.13 for the interpolation, with our own scripts for the force constants and sums", "known_error": "In our tests of r²SCAN on magnetic insulators, mostly with a U, the highest optical frequency at Γ, without any longitudinal shift, was typically 1% from the measured one and at worst 35% (17 crystals), and the entropy, which lacks the spins' part, up to 22% too low (4)."}, "notes": ["The force constants are from frozen waves at 6 distinct wavevectors, on a superlattice that is at least 10 Å across. One 10.5 Å across wasn't run, since it might have passed our limits on one calculation's memory, time or number of runs.", "Its magnetic state has less symmetry than its space group, as has any distortion that comes with it, which can split modes, and where it makes two kinds of one named point, the softer is listed.", "The LO–TO splitting is from Born charges and ε∞ found by perturbation theory with PBEsol+U, on the crystal as relaxed in PBEsol+U, with a U of 3.5 eV on Fe, so the longitudinal modes and the highest frequency are less sure than the rest.", "The optical frequencies at Γ are without the shift of the longitudinal modes.", "The sums over the modes are given whether or not the crystal survives to each temperature, and leave out anharmonicity, thermal expansion and the spins' part.", "The forces are those of its calculated ferrimagnetic order at 0 K.", "An instability between the calculated wavevectors could be missed, as could a weak one to a uniform strain.", "The Debye temperature is that of a Debye spectrum with the same mean frequency, and can lie far from the usual one, which rests on the sound waves.", "The dispersion's lines are in the reciprocal axes of the conventional cell, and run from Γ up to the wave that doubles the primitive cell. A point with * is interpolated, which is least sure for the lowest branches, and can make a real mode imaginary. At ζ = 0 the longitudinal modes have their shift for that direction. The moments make some equivalent directions unlike. Each line is only one of those, and its indices don't say which.", "The values leave out spin–orbit coupling.", "The remaining notes are on the crystal's structure and ground state.", "In our tests on oxides, the gap in r²SCAN with a U missed measured ones by 0.5 eV on average, and was about as often too wide as too narrow.", "r²SCAN+U can choose the wrong magnetic order, or give one to a crystal that really has none."], "caution": "The crystal's structure or ground state is in some doubt; see the notes after the results.", "values": {"has_imaginary_modes": false, "highest_frequency_cm-1": 1017, "optical_frequencies_at_gamma_cm-1": [39, 74, 78, 80, 100, 100, 111, 112, 123, 126, 135, 136, 144, 144, 163, 183, 183, 186, 188, 188, 195, 224, 237, 237, 242, 251, 258, 258, 285, 285, 304, 304, 323, 323, 324, 335, 429, 430, 437, 438, 480, 481, 519, 520, 527, 538, 538, 539, 579, 580, 588, 591, 623, 627, 629, 690, 691, 740, 852, 852, 878, 883, 909, 911, 980, 987], "highest_longitudinal_frequency_at_gamma_cm-1": 1008, "frequencies_at_zone_boundary_cm-1": {"M": [47, 51, 52, 58, 73, 76, 85, 90, 100, 110, 113, 123, 128, 141, 146, 150, 151, 158, 169, 174, 186, 188, 197, 212, 220, 224, 232, 245, 256, 269, 269, 289, 297, 301, 302, 307, 322, 324, 339, 429, 438, 439, 462, 476, 479, 528, 531, 533, 541, 543, 559, 565, 570, 588, 589, 623, 629, 659, 693, 695, 740, 851, 880, 881, 885, 905, 954, 982, 984], "L": [64, 66, 81, 87, 93, 96, 97, 103, 109, 110, 114, 124, 128, 137, 138, 156, 160, 162, 170, 172, 174, 180, 188, 194, 205, 208, 220, 222, 230, 251, 261, 267, 296, 299, 308, 317, 337, 342, 363, 440, 440, 446, 450, 487, 496, 517, 526, 534, 539, 543, 545, 548, 550, 584, 596, 613, 618, 666, 701, 707, 767, 853, 872, 880, 886, 897, 915, 1000, 1007], "A": [74, 74, 83, 85, 88, 89, 90, 101, 112, 112, 125, 127, 127, 127, 136, 136, 156, 168, 168, 174, 175, 181, 188, 199, 199, 208, 228, 228, 232, 246, 250, 277, 289, 289, 323, 323, 333, 334, 371, 434, 434, 448, 448, 490, 491, 520, 531, 532, 532, 545, 545, 553, 553, 574, 605, 610, 610, 696, 697, 701, 770, 853, 853, 881, 886, 903, 904, 997, 1017]}, "dispersion_cm-1": {"(ζ, 0, 0)": {"ζ = 0": [0, 0, 0, 39, 74, 79, 86, 100, 105, 111, 113, 123, 126, 135, 136, 144, 153, 163, 183, 186, 187, 188, 195, 207, 224, 237, 240, 242, 251, 258, 258, 285, 295, 304, 304, 323, 323, 329, 335, 429, 437, 437, 458, 480, 482, 519, 527, 537, 538, 538, 539, 579, 580, 588, 591, 623, 628, 661, 690, 694, 740, 852, 878, 879, 883, 911, 948, 980, 987], "ζ = 1/4*": [28, 32, 44, 58, 68, 79, 85, 92, 106, 108, 113, 121, 128, 130, 137, 156, 158, 160, 173, 180, 184, 191, 203, 211, 219, 227, 238, 243, 246, 257, 272, 292, 297, 302, 303, 316, 318, 327, 338, 429, 437, 439, 460, 477, 481, 525, 528, 535, 536, 543, 548, 575, 576, 588, 590, 623, 629, 660, 692, 694, 740, 851, 879, 881, 882, 909, 951, 981, 986], "ζ = 1/2": [47, 51, 52, 58, 73, 76, 85, 90, 100, 110, 113, 123, 128, 141, 146, 150, 151, 158, 169, 174, 186, 188, 197, 212, 220, 224, 232, 245, 256, 269, 269, 289, 297, 301, 302, 307, 322, 324, 339, 429, 438, 439, 462, 476, 479, 528, 531, 533, 541, 543, 559, 565, 570, 588, 589, 623, 629, 659, 693, 695, 740, 851, 880, 881, 885, 905, 954, 982, 984]}, "(ζ, ζ, 0)": {"ζ = 0": [0, 0, 0, 39, 74, 79, 86, 100, 105, 111, 113, 123, 126, 135, 136, 144, 153, 163, 183, 186, 187, 188, 195, 207, 224, 237, 240, 242, 251, 258, 258, 285, 295, 304, 304, 323, 323, 329, 335, 429, 437, 437, 458, 480, 482, 519, 527, 537, 538, 538, 539, 579, 580, 588, 591, 623, 628, 661, 690, 694, 740, 852, 878, 879, 883, 911, 948, 980, 987], "ζ = 1/3*": [31, 31, 48, 71, 78, 79, 97, 98, 98, 116, 116, 122, 133, 134, 137, 150, 152, 155, 156, 180, 181, 185, 204, 205, 228, 228, 230, 256, 256, 270, 270, 278, 288, 299, 299, 320, 321, 321, 339, 431, 438, 438, 460, 477, 478, 530, 535, 536, 538, 540, 563, 564, 566, 588, 588, 623, 642, 644, 694, 695, 740, 848, 880, 880, 898, 899, 952, 983, 983], "ζ = 1/2": [47, 51, 52, 58, 73, 76, 85, 90, 100, 110, 113, 123, 128, 141, 146, 150, 151, 158, 169, 174, 186, 188, 197, 212, 220, 224, 232, 245, 256, 269, 269, 289, 297, 301, 302, 307, 322, 324, 339, 429, 438, 439, 462, 476, 479, 528, 531, 533, 541, 543, 559, 565, 570, 588, 589, 623, 629, 659, 693, 695, 740, 851, 880, 881, 885, 905, 954, 982, 984]}, "(0, 0, ζ)": {"ζ = 0": [0, 0, 0, 65, 78, 80, 84, 100, 100, 111, 112, 123, 129, 135, 136, 143, 144, 163, 183, 183, 186, 188, 188, 195, 224, 237, 237, 243, 258, 258, 274, 285, 285, 304, 304, 323, 323, 335, 347, 429, 430, 437, 438, 480, 481, 519, 520, 532, 538, 538, 539, 579, 580, 591, 596, 627, 629, 690, 691, 710, 740, 852, 852, 881, 883, 909, 911, 987, 1008], "ζ = 1/4*": [46, 50, 74, 80, 85, 88, 98, 101, 112, 115, 116, 121, 122, 126, 134, 144, 148, 158, 166, 171, 177, 180, 191, 206, 221, 226, 227, 233, 239, 241, 272, 284, 295, 299, 312, 324, 325, 330, 365, 430, 434, 442, 444, 473, 501, 513, 525, 530, 536, 539, 541, 569, 575, 579, 603, 604, 629, 688, 700, 703, 758, 852, 853, 881, 885, 906, 908, 992, 1012], "ζ = 1/2": [74, 74, 83, 85, 88, 89, 90, 101, 112, 112, 125, 127, 127, 127, 136, 136, 156, 168, 168, 174, 175, 181, 188, 199, 199, 208, 228, 228, 232, 246, 250, 277, 289, 289, 323, 323, 333, 334, 371, 434, 434, 448, 448, 490, 491, 520, 531, 532, 532, 545, 545, 553, 553, 574, 605, 610, 610, 696, 697, 701, 770, 853, 853, 881, 886, 903, 904, 997, 1017]}}, "density_of_states": {"bin_width_cm-1": 100, "percent_of_modes": [11, 22, 15, 8, 8, 15, 6, 3, 6, 4, 1]}, "mean_frequency_cm-1": 389, "mean_frequency_by_element_cm-1": {"Sr": 126, "Fe": 271, "Sb": 235, "Si": 578, "O": 454}, "debye_temperature_of_the_mean_frequency_K": 746, "widest_gap_cm-1": 78, "branch_groups": [{"branches": 39, "range_cm-1": [0, 371], "kinetic_energy_percent": {"O": 47, "Sr": 23, "Fe": 19}}, {"branches": 4, "range_cm-1": [429, 462], "kinetic_energy_percent": {"O": 87}}, {"branches": 17, "range_cm-1": [470, 710], "kinetic_energy_percent": {"O": 81}}, {"branches": 1, "range_cm-1": [740, 770], "kinetic_energy_percent": {"O": 92}}, {"branches": 6, "range_cm-1": [848, 954], "kinetic_energy_percent": {"O": 75, "Si": 24}}, {"branches": 2, "range_cm-1": [980, 1017], "kinetic_energy_percent": {"O": 55, "Si": 45}}], "zero_point_energy_meV_per_atom": 72.3, "vibrational_free_energy_meV_per_atom": {"50 K": 72, "100 K": 70, "200 K": 60, "298 K": 42, "600 K": -46, "1000 K": -218}, "vibrational_entropy_J_per_K_mol_atoms": {"50 K": 1.8, "100 K": 5.9, "200 K": 13.9, "298 K": 20.5, "600 K": 35.0, "1000 K": 46.9}, "isochoric_heat_capacity_J_per_K_mol_atoms": {"50 K": 3.7, "100 K": 8.5, "200 K": 14.6, "298 K": 18.3, "600 K": 22.6, "1000 K": 24.0}, "isochoric_specific_heat_at_298_K_J_per_g_K": 0.504, "mean_on_site_force_constant_N_per_m": {"Sr": 100, "Fe": 338, "Sb": 599, "Si": 719, "O": 256}, "rms_displacement_along_one_axis_at_298_K_Å": {"Sr": 0.095, "Fe": 0.085, "Sb": 0.077, "Si": 0.082, "O": 0.113}, "rms_displacement_along_one_axis_at_0_K_Å": {"Sr": 0.043, "Fe": 0.042, "Sb": 0.032, "Si": 0.044, "O": 0.062}, "rms_displacement_by_axis_at_298_K_Å": {"Sr": {"c": 0.09, "perpendicular to c": 0.097}, "Fe": {"c": 0.08, "perpendicular to c": 0.088}, "Sb": {"c": 0.066, "perpendicular to c": 0.082}, "Si": {"c": 0.08, "perpendicular to c": 0.083}, "O": {"c": 0.105, "perpendicular to c": 0.116}}}, "structure": {"cell": {"a": 8.329, "c": 5.166}, "sites": [["Sr", "3e", 0.4324, 0, 0], ["Fe", "3f", 0.7515, 0, 0.5], ["Sb", "1a", 0, 0, 0], ["Si", "2d", "1/3", "2/3", 0.4628], ["O", "2d", "1/3", "2/3", 0.7726], ["O", "6g", 0.0888, 0.2201, 0.7731], ["O", "6g", 0.168, 0.6932, 0.3315]], "relaxed_in": "r²SCAN+U (U = 2.5 eV on Fe)", "starting_structure": "a calculated one from the Materials Cloud three-dimensional crystals database, as copied in the data set Massive Atomic Diversity"}, "ground_state": {"method": "r²SCAN+U", "program": "dft", "energy_above_hull_meV_per_atom": 0, "magnetic_order": "ferrimagnetic", "kind_of_order_is_decided_in_this_method": false}, "notes_on_the_results": {"notes": ["The zone's boundary is listed only where a wave doubles the cell. The softest mode there has 52% of its kinetic energy on O, 29% on Sb and 14% on Fe. O moves furthest.", "The remaining notes are on the crystal's structure and ground state.", "The magnetic order is undecided, since most of the net moment is that of Fe spins, alone or in chains or layers, on which the other spins' couplings largely cancel, and no order was obtained that differs only in that these alternate.", "A non-collinear magnetic order, of which none was calculated, is likely to be lower."]}, "run_times": {"this_property": ["r²SCAN+U single point, 317 runs (spin-polarised): from 16 s (23 atoms, 64 k-points) to 1.8 min (46 atoms, 32 k-points) on 16 vCPUs (AMD EPYC), summing to 5.0 h.", "PBEsol+U single point (23 atoms, 36 k-points, spin-polarised): 26 s on 4 vCPUs (AMD EPYC).", "PBEsol+U single point (23 atoms, 120 k-points, spin-polarised): 27 s on 16 vCPUs (AMD EPYC).", "PBEsol+U relaxation (23 atoms, 36 k-points, spin-polarised, 7 steps): 22 s on 16 vCPUs (AMD EPYC).", "PBEsol+U single point with band energies, 3 runs (23 atoms, 120 k-points, spin-polarised): from 35 s (bands at 30 k-points) to 44 s (bands at 58 k-points) on 16 vCPUs (AMD EPYC), summing to 2.0 min.", "PBEsol+U DFPT permittivity and Born charges with their ground state (23 atoms, 48 k-points, 360-point k-mesh for the field's response in a reduced basis, spin-polarised): 10 min on 32 vCPUs (AMD EPYC).", "phonopy, phonon spectrum and thermal properties from given force constants (23 atoms): 28 s on 4 vCPUs (Intel Xeon).", "phonopy, phonon density of states from given force constants (23 atoms): 11 s on 4 vCPUs (Intel Xeon).", "phonopy, phonon dispersion from given force constants (23 atoms): 2 s on 4 vCPUs (Intel Xeon).", "Together these used 86 vCPU-hours."]}}